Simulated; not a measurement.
{"subject": "Diffusion of one Sb adatom on bare AlN(10-10)", "series": ["Adatoms on bare AlN(10-10), in which the adatom changes", "Sb adatoms on bare faces of compounds and semiconductors, in which the substrate changes"], "substrate": "The cell has Al₄₈N₄₈ and one adatom, in 10.56 × 9.95 Å at 118°, and is 24.4 Å high. The slab was cut from the bulk crystal, with 4 bilayers and a bare, relaxed back. The lowest 2 are held. Its lattice constants are r²SCAN+rVV10's. The clean slab was relaxed in each semilocal method, also from one random shake, which found nothing lower by over 0.02 eV.", "method": {"r²SCAN+rVV10": "Plane-wave PAW in the DFT code, with a cutoff of 510 eV (the middle of a smooth one), 2 × 2 k-points centred on Γ, Gaussian smearing of 0.01 eV extrapolated to zero, and a dipole correction. Spin is collinear, with a free moment. Each site and saddle is converged to 0.03 eV/Å on DFT's own forces, and each saddle's DFT curvature along its path is negative or nearly zero, unless a doubt says otherwise. Forces had an SCF tolerance of 1e-6 eV an atom, which is looser than the default. Each energy had the default, and the program's search for lower electronic states.", "rev-vdW-DF2": "Converged in the same way in the same cell, with a cutoff of 510 eV. Its points began at r²SCAN+rVV10's, and it had no search of its own for other sites or paths.", "PBEsol": "Converged in the same way in the same cell, with a cutoff of 510 eV. Its points began at r²SCAN+rVV10's, and it had no search of its own for other sites or paths.", "HSE06+D3(BJ)": "Single points on r²SCAN+rVV10's structures, at 510 eV, with the search for lower electronic states. D3 has its published weights, under which its coefficients can jump along a path, so the barriers are HSE06's without it. Only each route's highest saddle was repeated.", "search": "The learned potential PET-MAD-S v1.6.0 and then PET-OMat-S v1.0.0, corrected to this case's 114 r²SCAN+rVV10 points, proposed the structures. From 14 unlike places it found 3 sites and traced 6 paths between sites. Exchange with the surface's atoms isn't covered. Every energy here is DFT's, but which sites a saddle joins, and the stability of each point in other directions, rest on that corrected potential. One more round let routes stop at minima beneath the surface that lie above the lowest site, and gave no clearly lower route on the corrected potential.", "left_out": "The energies have no zero-point or thermal part, and no spin–orbit coupling. The cell is neutral, and the surface has no defects but those named."}, "known_errors": ["Against 87 measured barriers on flat faces, mostly of metals, r²SCAN+rVV10's median error is 26% (0.08 eV), more often too high than too low, which misses our mark of 20%. Between cases that share an adatom or a substrate and differ by over 0.1 eV, it has the right order in 169 of 186 pairs, with a mean error of 47% of the mean difference. The measurements have errors too, and those of different laboratories sometimes differ severalfold. Only 9 of them aren't on metals (Ge(001), Si(001), TiO2(110), graphene), and there the median error is 31% (0.09 eV), or 26% in PBEsol.", "Against 26 measured adsorption energies of metal atoms, nearly all on metals, r²SCAN+rVV10's median error is 26% (0.53 eV; always guessing the measured median gives 15%), and it binds too strongly in 21. That misses our mark of 10%.", "A harder search from other starts, begun on another potential, was made for 19 random cases of this sort (4 slower ones, on the less symmetric faces above all, had not ended, and may do worse). It changed 1 of 18 barriers by over 0.03 eV (+0.12 eV), and 3 more had a value in only one of the searches. Rearranged structures are only met by chance, and it met one over 0.1 eV below the usual search's lowest in 4 of those cases. In one its lowest site was 0.1 eV (3%) lower.", "Thicker or wider slabs of this sort weren't tried with an adatom."], "meanings": "An adsorption energy is from the clean slab and the free atom, and is negative where the atom binds. A barrier for hopping is the highest saddle on the lowest route that was found from the adatom's lowest site to a copy of it, less that site's energy. A structure counts as rearranged, and not as a site, if an atom of the slab has left its place, or if the adatom lies over 2 Å below where it would touch the slab from above (by covalent radii).", "energies_eV": {"barrier for hopping, in the easiest direction": {"r²SCAN+rVV10": 0.657, "rev-vdW-DF2": 0.585, "PBEsol": 0.519, "HSE06": 0.728}, "adsorption energy": {"r²SCAN+rVV10": -2.308, "rev-vdW-DF2": -2.379, "PBEsol": -2.432, "HSE06+D3(BJ)": -2.534}}, "not_found": ["r²SCAN+rVV10 has no barrier for hopping in any other direction, as it didn't converge on a saddle at the top of the path."], "agreement_between_methods": ["The barrier for hopping spans 0.209 eV among these 4 methods, or 34% of their mean size.", "The adsorption energy spans 0.226 eV among these 4 methods, or 9% of their mean size.", "They agree on the sign of each energy that more than one of them gives."], "rates_per_second": {"about": "At 25, 100, 250 and 400 °C, for crossing one copy of that saddle from the site that its barrier counts from, by transition-state theory with no tunnelling or recrossing. Every method takes r²SCAN+rVV10's prefactors, which treat the adatom alone, on a held slab, as a quantum harmonic oscillator. The prefactors haven't been checked against measurements, and an error of 0.1 eV in a barrier changes a rate 49-fold at 25 °C and 5.6-fold at 400 °C.", "hopping, in the easiest direction": {"prefactor": "2.4e12, 2.3e12, 2.3e12, 2.3e12 (from vibrations of 1.7, 3.0 and 4.8 THz at the site, and 2.5 and 4.2 THz across the saddle)", "r²SCAN+rVV10": "1.8e1, 3.1e3, 1.1e6, 2.8e7", "rev-vdW-DF2": "3.0e2, 2.9e4, 5.4e6, 9.7e7", "PBEsol": "4.0e3, 2.3e5, 2.3e7, 3.0e8", "HSE06": "1.2e0, 3.4e2, 2.3e5, 8.3e6", "fastest_over_slowest": "3.4e3, 6.6e2, 1.0e2, 37"}}, "routes_in_r²SCAN+rVV10": {"barrier for hopping, in the easiest direction": "The route runs along [1-210]. On the corrected potential the route has 3 moves, of 1.4, 3.1 and 1.4 Å, and advances by (-2.7, -1.5) Å."}, "sites_and_saddles_in_r²SCAN+rVV10": {"lowest site": {"nearest_neighbours_A": "1 N at 2.19, 1 Al at 2.80, 2 Al at 3.23", "height_over_the_clean_slab's_outermost_atom_A": 1.95, "most_displaced_atom_of_the_slab": "Al, by 0.30 Å", "adatom's_Bader_charge_e": -0.12, "adatom's_Hirshfeld_moment_muB": 0.79, "cell's_moment_muB": 1.0, "highest_filled_and_lowest_empty_level_at_the_sampled_k_points_from_the_vacuum_eV": {"r²SCAN+rVV10": [-5.12, -3.54], "HSE06+D3(BJ)": [-5.38, -3.28]}, "atoms_around_the_adatom_A": "Sb 0.00 0.00 0.00; N 0.50 -0.93 -1.91; Al -0.98 1.84 -1.86; Al -1.20 -1.14 -2.77; Al 1.62 0.36 -2.77; N -2.03 0.54 -2.81; N 0.69 1.99 -2.81; Al 1.35 -2.53 -2.13; N -2.22 -2.40 -1.96; N 3.23 0.51 -1.96"}, "saddle of the hop in the easiest direction": {"energy_over_the_lowest_site_eV": 0.657, "nearest_neighbours_A": "2 N at 2.47, 2 Al at 2.78, 1 Al at 3.04", "height_over_the_clean_slab's_outermost_atom_A": 1.89, "most_displaced_atom_of_the_slab": "Al, by 0.22 Å", "adatom's_Bader_charge_e": -0.14, "adatom's_Hirshfeld_moment_muB": 0.4, "cell's_moment_muB": 1.0, "highest_filled_and_lowest_empty_level_at_the_sampled_k_points_from_the_vacuum_eV": {"r²SCAN+rVV10": [-4.26, -3.17], "HSE06+D3(BJ)": [-4.4, -2.94]}, "adatom's_rough_share_of_the_motion_along_the_path": 0.86, "atoms_around_the_adatom_A": "Sb 0.00 0.00 0.00; N -1.53 -0.25 -1.93; N 1.06 1.13 -1.93; Al -0.67 -1.88 -1.93; Al 1.93 -0.49 -1.93; Al -0.53 1.00 -2.82; N 0.94 -1.76 -2.84; N -1.42 2.66 -2.76"}, "other site 1": {"energy_over_the_lowest_site_eV": 0.164, "nearest_neighbours_A": "1 N at 2.18, 1 Al at 2.62", "height_over_the_clean_slab's_outermost_atom_A": 2.08, "most_displaced_atom_of_the_slab": "Al, by 0.26 Å", "adatom's_Bader_charge_e": -0.13, "adatom's_Hirshfeld_moment_muB": 0.81, "cell's_moment_muB": 1.0, "highest_filled_and_lowest_empty_level_at_the_sampled_k_points_from_the_vacuum_eV": {"r²SCAN+rVV10": [-5.05, -3.46]}, "atoms_around_the_adatom_A": "Sb 0.00 0.00 0.00; N -0.14 0.26 -2.16; Al 0.75 -1.40 -2.08; Al 0.97 1.55 -2.90; Al -1.82 0.06 -2.90; N 2.58 1.73 -2.09; N -2.88 -1.18 -2.09; N 2.39 -1.19 -2.93; N -0.34 -2.65 -2.93; Al 3.40 0.18 -2.26; Al -2.04 -2.73 -2.26"}}, "clean_surface": {"band_edges_on_a_Γ_centred_2x2_mesh_from_the_vacuum_eV": {"r²SCAN+rVV10": [-5.83, -2.68], "HSE06+D3(BJ)": [-6.3, -2.43]}, "the_same_at_the_k_points_of_the_adatom's_runs,_which_can_miss_the_edges": {"r²SCAN+rVV10": [-5.83, -2.68], "HSE06+D3(BJ)": [-6.3, -2.43]}}, "free_atom": {"moment_muB": {"r²SCAN+rVV10": 3.0, "rev-vdW-DF2": 3.0, "PBEsol": 3.0, "HSE06+D3(BJ)": 3.0}}, "run_times": ["r²SCAN+rVV10 relaxation of a clean slab (96 atoms): 56 s on 16 vCPUs (AMD EPYC).", "search for sites and paths on the learned potential PET-MAD-S v1.6.0 (97 atoms): 255 s on 8 vCPUs (AMD EPYC).", "r²SCAN+rVV10 single points that steer the search in the DFT code, 9 runs (97 atoms): 58 to 411 s each on 16 vCPUs (AMD EPYC, Intel Xeon, Intel Xeon 6975P-C).", "search for sites and paths on the learned potential PET-OMat-S v1.0.0, corrected to the DFT points so far, 10 runs (97 atoms): 177 to 374 s each on 8 vCPUs (AMD EPYC, Intel Xeon).", "r²SCAN+rVV10 points that settle a minimum, and its search for lower states, in the DFT code, 2 runs (97 atoms): 150 to 205 s each on 16 vCPUs (AMD EPYC).", "r²SCAN+rVV10 points that settle a saddle, and its search for lower states, in the DFT code, 9 runs (97 atoms): 202 to 3,710 s each on 16 vCPUs (AMD EPYC, Intel Xeon).", "r²SCAN+rVV10 single point of a clean slab, with the search for lower states, in the DFT code (96 atoms): 42 s on 16 vCPUs (AMD EPYC).", "r²SCAN+rVV10 states of a free atom in the DFT code (1 atoms): 122 s on 8 vCPUs (AMD EPYC).", "r²SCAN+rVV10 single point of a clean slab, for its band edges, in the DFT code (96 atoms): 10 s on one H200.", "r²SCAN+rVV10 single points for the adatom's vibrations in the DFT code, 2 runs (97 atoms): 245 to 281 s each on 16 vCPUs (Intel Xeon).", "rev-vdW-DF2 relaxation of a clean slab, 2 runs (96 atoms): 24 to 69 s each on 16 vCPUs (AMD EPYC).", "rev-vdW-DF2 single point of a clean slab, with the search for lower states, in the DFT code (96 atoms): 47 s on 16 vCPUs (AMD EPYC).", "rev-vdW-DF2 states of a free atom in the DFT code (1 atoms): 109 s on 8 vCPUs (Intel Xeon).", "rev-vdW-DF2 points that settle a minimum, and its search for lower states, in the DFT code, 2 runs (97 atoms): 210 to 425 s each on 16 vCPUs (Intel Xeon).", "rev-vdW-DF2 points that settle a saddle, and its search for lower states, in the DFT code (97 atoms): 399 s on 16 vCPUs (Intel Xeon).", "PBEsol relaxation of a clean slab, 2 runs (96 atoms): 17 to 50 s each on 16 vCPUs (AMD EPYC).", "PBEsol single point of a clean slab, with the search for lower states, in the DFT code (96 atoms): 44 s on 16 vCPUs (AMD EPYC).", "PBEsol states of a free atom in the DFT code (1 atoms): 46 s on 8 vCPUs (Intel Xeon).", "PBEsol points that settle a minimum, and its search for lower states, in the DFT code, 2 runs (97 atoms): 160 to 178 s each on 16 vCPUs (AMD EPYC, Intel Xeon).", "PBEsol points that settle a saddle, and its search for lower states, in the DFT code (97 atoms): 230 s on 16 vCPUs (AMD EPYC).", "HSE06+D3(BJ) single point of a clean slab, with the search for lower states, in the DFT code (96 atoms): 28 s on one H100.", "HSE06+D3(BJ) states of a free atom in the DFT code (1 atoms): 38 s on 8 vCPUs (Intel Xeon).", "HSE06+D3(BJ) single point of a clean slab, for its band edges, in the DFT code (96 atoms): 8 s on one H100.", "HSE06+D3(BJ) single points, with the search for lower states, in the DFT code (97 atoms): 44 s on one H100."]}